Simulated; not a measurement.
{"material": "amorphous Sr₀.₆Ti₀.₄O₁.₄ on GaN", "family": "amorphous insulators on GaN and silicon carbide", "design": {"channel": "GaN", "host": "Sr", "guest": "Ti", "share": 0.4, "nitrogen": 0}, "what": "one periodic stack of amorphous Sr₀.₆Ti₀.₄O₁.₄ and GaN(0001), with two interfaces", "formula": "Ga120Sr27Ti18H18N120O72", "method": "Quenched from the melt with the learned potential PET-MAD, and partly relaxed in r²SCAN with the channel's inner planes held. The barriers use this stack's line-up, HSE06 edges for the channel, and dielectric-dependent PBE0 edges for the vibrating glass. The channel is two mirrored halves, whose backs are capped with hydrogen and face each other across a gap.", "check_against_measurements": {"summary": "Barriers for holes were compared with 18 photoemission values from three groups, mostly of simple oxides on GaN. A change of insulator within one group's values was 0.63 eV off, against 1.03 eV for predicting no change, but among the metal oxides alone it was hardly better than predicting no change. Barriers for electrons failed the same check (1.6 eV off, no better than no change), and oxynitrides, the interface's own dipole and the other properties are unchecked.", "properties": {"barrier for holes": {"bar": "missed, with an error in a change of 0.63 eV, where 0.5 was allowed and predicting no change gives 1.03", "least_change_taken_as_resolved": "0.65 eV"}}, "failed": {"barrier for electrons": "an error in a change of 1.63 eV, against a bar of 0.50 and 1.60 for predicting no change"}}, "known_limit": "Against 12 measured cases on GaN and SiC, ten of this method's conduction edges were within about 0.8 eV, as often high as low. MgO's was about 3 eV too low, and that of an oxide of Al and Ti 1.5 eV too high. So a change in the barrier for electrons between insulators was no better than predicting none.", "caveats": ["By our own rule, a cell is partly crystallised if its cations' strongest Bragg peak is over half a perfect crystal's. Glassy ones have 0.15 to 0.4 of it, and some lie between.", "The hybrid's gaps of these glasses can miss those of real films by about 2 eV either way. Silica's is 9.9 eV against a measured 8.9 (Afanas'ev and Stesmans, 2000), and MgO's barriers on GaN are 2.3 eV for holes and 0.1 for electrons, against a measured 1.2 and 2.8 (Supardan and colleagues, 2019)."], "quench_ps": 13.8, "partly_crystallised": false, "strongest_bragg_peak_of_the_cations": 0.183, "barriers_ev": {"electrons": 1.772, "holes": 0.911}, "r2scan_gap_at_one_k_point_ev": 1.674, "largest_force_left_ev_angstrom": 0.115, "structure_from_learned_potential": {"lattice_angstrom": [[9.567, 5.524, 0.0], [-9.567, 5.524, 0.0], [0.0, 0.0, 49.088]], "sites_fractional": [["Ga", 0.0025, 0.5018, 0.5745], ["Ga", 0.1628, 0.8302, 0.5703], ["Ga", 0.996, 0.0029, 0.5688], ["Ga", 0.1665, 0.3378, 0.5753], ["Ga", 0.3332, 0.6671, 0.5714], ["Ga", 0.3316, 0.1695, 0.5728], ["Ga", 0.5002, 0.5037, 0.5708], ["Ga", 0.6688, 0.8394, 0.5686], ["Ga", 0.4997, 0.0057, 0.562], ["Ga", 0.6542, 0.3227, 0.5743], ["Ga", 0.8337, 0.6678, 0.5728], ["Ga", 0.832, 0.1691, 0.5721], ["N", 0.1656, 0.6666, 0.5585], ["N", 0.3295, 0.0019, 0.5583], ["N", 0.1669, 0.172, 0.5589], ["N", 0.3324, 0.5009, 0.5587], ["N", 0.4978, 0.8355, 0.5576], ["N", 0.4957, 0.3339, 0.559], ["N", 0.6685, 0.6697, 0.558], ["N", 0.8325, 0.0051, 0.5569], ["N", 0.668, 0.1696, 0.5565], ["N", 0.8291, 0.4957, 0.5616], ["N", 0.9972, 0.8331, 0.5579], ["N", 0.0008, 0.3363, 0.5597], ["Ga", 0.1658, 0.6655, 0.5188], ["Ga", 0.3302, 0.0005, 0.5176], ["Ga", 0.1673, 0.169, 0.5192], ["Ga", 0.3324, 0.4988, 0.5191], ["Ga", 0.4993, 0.8311, 0.5173], ["Ga", 0.4998, 0.3332, 0.5192], ["Ga", 0.6674, 0.6662, 0.5185], ["Ga", 0.8336, 0.0015, 0.5178], ["Ga", 0.6701, 0.1701, 0.5173], ["Ga", 0.8332, 0.4991, 0.5203], ["Ga", 0.9986, 0.8326, 0.5184], ["Ga", 0.0013, 0.3344, 0.5198], ["N", 0.0, 0.5, 0.5056], ["N", 0.1667, 0.8333, 0.5056], ["N", 0.0, 0.0, 0.5056], ["N", 0.1667, 0.3333, 0.5056], ["N", 0.3333, 0.6667, 0.5056], ["N", 0.3333, 0.1667, 0.5056], ["N", 0.5, 0.5, 0.5056], ["N", 0.6667, 0.8333, 0.5056], ["N", 0.5, 0.0, 0.5056], ["N", 0.6667, 0.3333, 0.5056], ["N", 0.8333, 0.6667, 0.5056], ["N", 0.8333, 0.1667, 0.5056], ["Ga", 0.0, 0.5, 0.4658], ["Ga", 0.1667, 0.8333, 0.4658], ["Ga", 0.0, 0.0, 0.4658], ["Ga", 0.1667, 0.3333, 0.4658], ["Ga", 0.3333, 0.6667, 0.4658], ["Ga", 0.3333, 0.1667, 0.4658], ["Ga", 0.5, 0.5, 0.4658], ["Ga", 0.6667, 0.8333, 0.4658], ["Ga", 0.5, 0.0, 0.4658], ["Ga", 0.6667, 0.3333, 0.4658], ["Ga", 0.8333, 0.6667, 0.4658], ["Ga", 0.8333, 0.1667, 0.4658], ["N", 0.1667, 0.6667, 0.4527], ["N", 0.3333, 1.0, 0.4527], ["N", 0.1667, 0.1667, 0.4527], ["N", 0.3333, 0.5, 0.4527], ["N", 0.5, 0.8333, 0.4527], ["N", 0.5, 0.3333, 0.4527], ["N", 0.6667, 0.6667, 0.4527], ["N", 0.8333, 1.0, 0.4527], ["N", 0.6667, 0.1667, 0.4527], ["N", 0.8333, 0.5, 0.4527], ["N", 0.0, 0.8333, 0.4527], ["N", 1.0, 0.3333, 0.4527], ["Ga", 0.1667, 0.6667, 0.4129], ["Ga", 0.3333, 1.0, 0.4129], ["Ga", 0.1667, 0.1667, 0.4129], ["Ga", 0.3333, 0.5, 0.4129], ["Ga", 0.5, 0.8333, 0.4129], ["Ga", 0.5, 0.3333, 0.4129], ["Ga", 0.6667, 0.6667, 0.4129], ["Ga", 0.8333, 1.0, 0.4129], ["Ga", 0.6667, 0.1667, 0.4129], ["Ga", 0.8333, 0.5, 0.4129], ["Ga", 0.0, 0.8333, 0.4129], ["Ga", 1.0, 0.3333, 0.4129], ["N", 0.0, 0.5, 0.3998], ["N", 0.1667, 0.8333, 0.3998], ["N", 0.0, 0.0, 0.3998], ["N", 0.1667, 0.3333, 0.3998], ["N", 0.3333, 0.6667, 0.3998], ["N", 0.3333, 0.1667, 0.3998], ["N", 0.5, 0.5, 0.3998], ["N", 0.6667, 0.8333, 0.3998], ["N", 0.5, 0.0, 0.3998], ["N", 0.6667, 0.3333, 0.3998], ["N", 0.8333, 0.6667, 0.3998], ["N", 0.8333, 0.1667, 0.3998], ["Ga", 0.0, 0.5, 0.3599], ["Ga", 0.1667, 0.8333, 0.3599], ["Ga", 0.0, 0.0, 0.3599], ["Ga", 0.1667, 0.3333, 0.3599], ["Ga", 0.3333, 0.6667, 0.3599], ["Ga", 0.3333, 0.1667, 0.3599], ["Ga", 0.5, 0.5, 0.3599], ["Ga", 0.6667, 0.8333, 0.3599], ["Ga", 0.5, 0.0, 0.3599], ["Ga", 0.6667, 0.3333, 0.3599], ["Ga", 0.8333, 0.6667, 0.3599], ["Ga", 0.8333, 0.1667, 0.3599], ["N", 0.1667, 0.6667, 0.3469], ["N", 0.3333, 1.0, 0.3469], ["N", 0.1667, 0.1667, 0.3469], ["N", 0.3333, 0.5, 0.3469], ["N", 0.5, 0.8333, 0.3469], ["N", 0.5, 0.3333, 0.3469], ["N", 0.6667, 0.6667, 0.3469], ["N", 0.8333, 1.0, 0.3469], ["N", 0.6667, 0.1667, 0.3469], ["N", 0.8333, 0.5, 0.3469], ["N", 0.0, 0.8333, 0.3469], ["N", 1.0, 0.3333, 0.3469], ["H", 0.3333, 1.0, 0.3261], ["H", 0.1667, 0.1667, 0.3261], ["H", 0.3333, 0.5, 0.3261], ["H", 0.5, 0.8333, 0.3261], ["H", 0.6667, 0.6667, 0.3261], ["H", 0.6667, 0.1667, 0.3261], ["H", 0.8333, 0.5, 0.3261], ["H", 0.0, 0.8333, 0.3261], ["H", 1.0, 0.3333, 0.3261], ["Ga", 0.0029, 0.4964, 0.9992], ["Ga", 0.1657, 0.8284, 0.0033], ["Ga", 0.0017, 0.9999, 0.9998], ["Ga", 0.1782, 0.3334, 0.9977], ["Ga", 0.3312, 0.6611, 0.9991], ["Ga", 0.3357, 0.1672, 0.9997], ["Ga", 0.5021, 0.5125, 0.9998], ["Ga", 0.6706, 0.8356, 0.9981], ["Ga", 0.499, 0.9969, 0.0094], ["Ga", 0.6634, 0.3345, 0.9994], ["Ga", 0.835, 0.6666, 0.9998], ["Ga", 0.831, 0.1665, 0.9976], ["N", 0.1666, 0.6622, 0.0134], ["N", 0.3332, 1.0, 0.0146], ["N", 0.169, 0.1634, 0.0131], ["N", 0.3327, 0.5004, 0.0141], ["N", 0.5008, 0.8299, 0.0131], ["N", 0.4988, 0.3379, 0.0118], ["N", 0.6734, 0.6732, 0.0133], ["N", 0.835, 0.002, 0.0119], ["N", 0.6648, 0.1684, 0.0132], ["N", 0.8342, 0.4971, 0.0125], ["N", 0.9996, 0.8324, 0.0136], ["N", 0.0037, 0.3298, 0.0113], ["Ga", 0.1666, 0.6648, 0.0531], ["Ga", 0.3314, 0.0007, 0.0545], ["Ga", 0.1667, 0.1667, 0.0526], ["Ga", 0.3326, 0.4992, 0.053], ["Ga", 0.5002, 0.8295, 0.0536], ["Ga", 0.4998, 0.3344, 0.0523], ["Ga", 0.6678, 0.6676, 0.0527], ["Ga", 0.8336, 0.0003, 0.052], ["Ga", 0.6697, 0.1698, 0.0537], ["Ga", 0.8342, 0.5002, 0.0525], ["Ga", 0.9987, 0.8333, 0.0532], ["Ga", 0.0015, 0.3329, 0.0516], ["N", 0.0, 0.5, 0.0659], ["N", 0.1667, 0.8333, 0.0659], ["N", 0.0, 0.0, 0.0659], ["N", 0.1667, 0.3333, 0.0659], ["N", 0.3333, 0.6667, 0.0659], ["N", 0.3333, 0.1667, 0.0659], ["N", 0.5, 0.5, 0.0659], ["N", 0.6667, 0.8333, 0.0659], ["N", 0.5, 0.0, 0.0659], ["N", 0.6667, 0.3333, 0.0659], ["N", 0.8333, 0.6667, 0.0659], ["N", 0.8333, 0.1667, 0.0659], ["Ga", 0.0, 0.5, 0.1058], ["Ga", 0.1667, 0.8333, 0.1058], ["Ga", 0.0, 0.0, 0.1058], ["Ga", 0.1667, 0.3333, 0.1058], ["Ga", 0.3333, 0.6667, 0.1058], ["Ga", 0.3333, 0.1667, 0.1058], ["Ga", 0.5, 0.5, 0.1058], ["Ga", 0.6667, 0.8333, 0.1058], ["Ga", 0.5, 0.0, 0.1058], ["Ga", 0.6667, 0.3333, 0.1058], ["Ga", 0.8333, 0.6667, 0.1058], ["Ga", 0.8333, 0.1667, 0.1058], ["N", 0.1667, 0.6667, 0.1189], ["N", 0.3333, 1.0, 0.1189], ["N", 0.1667, 0.1667, 0.1189], ["N", 0.3333, 0.5, 0.1189], ["N", 0.5, 0.8333, 0.1189], ["N", 0.5, 0.3333, 0.1189], ["N", 0.6667, 0.6667, 0.1189], ["N", 0.8333, 1.0, 0.1189], ["N", 0.6667, 0.1667, 0.1189], ["N", 0.8333, 0.5, 0.1189], ["N", 0.0, 0.8333, 0.1189], ["N", 1.0, 0.3333, 0.1189], ["Ga", 0.1667, 0.6667, 0.1587], ["Ga", 0.3333, 1.0, 0.1587], ["Ga", 0.1667, 0.1667, 0.1587], ["Ga", 0.3333, 0.5, 0.1587], ["Ga", 0.5, 0.8333, 0.1587], ["Ga", 0.5, 0.3333, 0.1587], ["Ga", 0.6667, 0.6667, 0.1587], ["Ga", 0.8333, 1.0, 0.1587], ["Ga", 0.6667, 0.1667, 0.1587], ["Ga", 0.8333, 0.5, 0.1587], ["Ga", 0.0, 0.8333, 0.1587], ["Ga", 1.0, 0.3333, 0.1587], ["N", 0.0, 0.5, 0.1718], ["N", 0.1667, 0.8333, 0.1718], ["N", 0.0, 0.0, 0.1718], ["N", 0.1667, 0.3333, 0.1718], ["N", 0.3333, 0.6667, 0.1718], ["N", 0.3333, 0.1667, 0.1718], ["N", 0.5, 0.5, 0.1718], ["N", 0.6667, 0.8333, 0.1718], ["N", 0.5, 0.0, 0.1718], ["N", 0.6667, 0.3333, 0.1718], ["N", 0.8333, 0.6667, 0.1718], ["N", 0.8333, 0.1667, 0.1718], ["Ga", 0.0, 0.5, 0.2116], ["Ga", 0.1667, 0.8333, 0.2116], ["Ga", 0.0, 0.0, 0.2116], ["Ga", 0.1667, 0.3333, 0.2116], ["Ga", 0.3333, 0.6667, 0.2116], ["Ga", 0.3333, 0.1667, 0.2116], ["Ga", 0.5, 0.5, 0.2116], ["Ga", 0.6667, 0.8333, 0.2116], ["Ga", 0.5, 0.0, 0.2116], ["Ga", 0.6667, 0.3333, 0.2116], ["Ga", 0.8333, 0.6667, 0.2116], ["Ga", 0.8333, 0.1667, 0.2116], ["N", 0.1667, 0.6667, 0.2247], ["N", 0.3333, 1.0, 0.2247], ["N", 0.1667, 0.1667, 0.2247], ["N", 0.3333, 0.5, 0.2247], ["N", 0.5, 0.8333, 0.2247], ["N", 0.5, 0.3333, 0.2247], ["N", 0.6667, 0.6667, 0.2247], ["N", 0.8333, 1.0, 0.2247], ["N", 0.6667, 0.1667, 0.2247], ["N", 0.8333, 0.5, 0.2247], ["N", 0.0, 0.8333, 0.2247], ["N", 1.0, 0.3333, 0.2247], ["H", 0.3333, 1.0, 0.2455], ["H", 0.1667, 0.1667, 0.2455], ["H", 0.3333, 0.5, 0.2455], ["H", 0.5, 0.8333, 0.2455], ["H", 0.6667, 0.6667, 0.2455], ["H", 0.6667, 0.1667, 0.2455], ["H", 0.8333, 0.5, 0.2455], ["H", 0.0, 0.8333, 0.2455], ["H", 1.0, 0.3333, 0.2455], ["Sr", 0.8274, 0.8073, 0.9258], ["Ti", 0.6742, 0.0585, 0.6948], ["O", 0.5117, 0.5659, 0.9649], ["Ti", 0.1317, 0.9833, 0.6206], ["O", 0.3006, 0.4987, 0.6606], ["O", 0.3452, 0.1356, 0.9617], ["O", 0.9259, 0.4139, 0.7577], ["O", 0.4365, 0.6557, 0.8537], ["Ti", 0.2041, 0.5586, 0.6321], ["Ti", 0.7953, 0.2302, 0.7591], ["O", 0.6534, 0.7205, 0.6557], ["O", 0.7008, 0.9148, 0.7034], ["O", 0.7489, 0.2066, 0.7209], ["O", 0.5235, 0.5272, 0.6083], ["O", 0.0138, 0.3342, 0.8889], ["O", 0.5969, 0.2504, 0.6081], ["Sr", 0.8278, 0.5496, 0.7847], ["O", 0.3393, 0.6767, 0.6085], ["O", 0.1484, 0.1254, 0.787], ["O", 0.7769, 0.5031, 0.6725], ["Sr", 0.516, 0.9014, 0.8689], ["O", 0.5469, 0.1739, 0.898], ["O", 0.3595, 0.793, 0.7907], ["Ti", 0.1752, 0.985, 0.9498], ["Ti", 0.4513, 0.2096, 0.8729], ["O", 0.8851, 0.1373, 0.7654], ["O", 0.936, 0.0461, 0.9035], ["O", 0.713, 0.6388, 0.8248], ["O", 0.6624, 0.8523, 0.9605], ["O", 0.596, 0.3144, 0.847], ["Sr", 0.0915, 0.9836, 0.8735], ["O", 0.1108, 0.2224, 0.687], ["Sr", 0.7169, 0.8756, 0.7515], ["O", 0.9929, 0.0048, 0.6065], ["Ti", 0.3002, 0.3012, 0.7915], ["Sr", 0.2953, 0.0044, 0.6846], ["O", 0.6564, 0.8829, 0.7994], ["O", 0.5689, 0.6524, 0.9151], ["O", 0.4681, 0.2697, 0.6811], ["O", 0.4143, 0.1762, 0.7931], ["O", 0.1593, 0.4836, 0.7158], ["Sr", 0.1027, 0.1751, 0.7388], ["O", 0.9444, 0.9105, 0.7349], ["O", 0.7006, 0.2857, 0.789], ["O", 0.4581, 0.8352, 0.9199], ["O", 0.491, 0.9634, 0.6846], ["Ti", 0.5599, 0.2153, 0.8142], ["O", 0.3872, 0.3232, 0.8869], ["Sr", 0.9245, 0.0358, 0.8099], ["O", 0.6675, 0.6282, 0.7636], ["Ti", 0.5314, 0.9382, 0.7928], ["O", 0.0187, 0.9899, 0.9617], ["O", 0.1758, 0.3581, 0.6127], ["O", 0.8408, 0.5033, 0.9138], ["Ti", 0.0706, 0.8491, 0.7359], ["Ti", 0.8778, 0.7025, 0.8417], ["O", 0.8255, 0.6812, 0.611], ["O", 0.3244, 0.0545, 0.8561], ["Sr", 0.1928, 0.7019, 0.9308], ["Ti", 0.8317, 0.4918, 0.9488], ["Sr", 0.4352, 0.369, 0.9376], ["O", 0.9963, 0.4993, 0.9609], ["O", 0.665, 0.4118, 0.7268], ["Ti", 0.5232, 0.5361, 0.7415], ["Ti", 0.6168, 0.4308, 0.6933], ["O", 0.8006, 0.1667, 0.9616], ["O", 0.0897, 0.9452, 0.6558], ["O", 0.0626, 0.7466, 0.7655], ["O", 0.8066, 0.1592, 0.6083], ["O", 0.3934, 0.3571, 0.7548], ["O", 0.6614, 0.841, 0.606], ["O", 0.592, 0.0409, 0.7616], ["O", 0.4539, 0.6524, 0.7422], ["Sr", 0.9242, 0.4776, 0.7103], ["O", 0.1804, 0.8408, 0.9661], ["Sr", 0.5834, 0.5692, 0.8703], ["Ti", 0.1494, 0.3997, 0.6841], ["O", 0.2143, 0.3231, 0.9621], ["Sr", 0.9726, 0.1641, 0.64], ["Sr", 0.2414, 0.4062, 0.8566], ["O", 0.5284, 0.0406, 0.8227], ["Sr", 0.2162, 0.9366, 0.8031], ["O", 0.8421, 0.6535, 0.9621], ["Sr", 0.0084, 0.2419, 0.9377], ["Sr", 0.3781, 0.3482, 0.6393], ["Sr", 0.795, 0.342, 0.6365], ["Sr", 0.4979, 0.63, 0.8073], ["O", 0.0446, 0.159, 0.85], ["O", 0.2312, 0.4178, 0.7876], ["O", 0.3862, 0.3754, 0.8234], ["Sr", 0.5782, 0.0848, 0.9399], ["O", 0.2215, 0.6899, 0.6551], ["Ti", 0.9264, 0.1535, 0.8764], ["O", 0.9205, 0.5667, 0.8354], ["O", 0.2399, 0.0109, 0.7315], ["O", 0.0069, 0.8738, 0.8276], ["Ti", 0.5068, 0.7195, 0.9421], ["Sr", 0.5795, 0.9854, 0.6279], ["Sr", 0.2005, 0.5847, 0.7624], ["O", 0.66, 0.3428, 0.9612], ["O", 0.5725, 0.5681, 0.7033], ["Sr", 0.0052, 0.6817, 0.6469], ["O", 0.148, 0.8392, 0.6076], ["O", 0.1606, 0.9249, 0.9164], ["Sr", 0.4822, 0.1866, 0.7456], ["O", 0.7512, 0.1252, 0.6623], ["O", 0.0308, 0.7483, 0.7043], ["O", 0.2938, 0.1406, 0.6106], ["O", 0.3346, 0.6676, 0.9621], ["O", 0.0152, 0.4024, 0.6632], ["Sr", 0.8204, 0.3786, 0.8712], ["Ti", 0.6686, 0.6937, 0.6214], ["Sr", 0.453, 0.7075, 0.69], ["O", 0.7573, 0.1072, 0.8639], ["O", 0.0289, 0.5217, 0.6123], ["O", 0.8529, 0.7376, 0.8769], ["Sr", 0.8353, 0.799, 0.6902]]}, "structure_after_r2scan": {"lattice_angstrom": [[9.567, 5.524, 0.0], [-9.567, 5.524, 0.0], [0.0, 0.0, 49.088]], "sites_fractional": [["Ga", 0.0031, 0.4996, 0.5749], ["Ga", 0.1632, 0.8282, 0.5702], ["Ga", 0.9961, 0.0021, 0.5692], ["Ga", 0.1662, 0.3356, 0.575], ["Ga", 0.3337, 0.6657, 0.5716], ["Ga", 0.3307, 0.167, 0.5723], ["Ga", 0.4997, 0.5024, 0.5704], ["Ga", 0.6701, 0.8367, 0.5679], ["Ga", 0.5012, 0.0047, 0.5634], ["Ga", 0.6572, 0.3318, 0.5748], ["Ga", 0.8358, 0.6677, 0.5729], ["Ga", 0.8281, 0.1659, 0.5733], ["N", 0.1664, 0.6645, 0.5586], ["N", 0.3304, 0.9998, 0.5584], ["N", 0.1665, 0.1701, 0.5588], ["N", 0.3319, 0.5, 0.5585], ["N", 0.4989, 0.8347, 0.5578], ["N", 0.4942, 0.3325, 0.5586], ["N", 0.6697, 0.6672, 0.5576], ["N", 0.833, 0.0049, 0.557], ["N", 0.6664, 0.172, 0.5577], ["N", 0.8334, 0.4984, 0.5611], ["N", 0.9986, 0.8335, 0.5579], ["N", 0.9985, 0.3327, 0.5601], ["Ga", 0.1657, 0.665, 0.519], ["Ga", 0.3309, 0.0004, 0.5179], ["Ga", 0.1672, 0.1688, 0.5192], ["Ga", 0.3323, 0.4987, 0.5191], ["Ga", 0.4992, 0.8314, 0.5175], ["Ga", 0.4996, 0.3331, 0.5191], ["Ga", 0.6676, 0.6656, 0.5183], ["Ga", 0.8341, 0.002, 0.518], ["Ga", 0.6698, 0.1704, 0.5181], ["Ga", 0.8339, 0.4996, 0.5204], ["Ga", 0.9985, 0.8326, 0.5185], ["Ga", 0.0006, 0.3337, 0.5202], ["N", 0.0, 0.5, 0.5056], ["N", 0.1667, 0.8333, 0.5056], ["N", 0.0, 0.0, 0.5056], ["N", 0.1667, 0.3333, 0.5056], ["N", 0.3333, 0.6667, 0.5056], ["N", 0.3333, 0.1667, 0.5056], ["N", 0.5, 0.5, 0.5056], ["N", 0.6667, 0.8333, 0.5056], ["N", 0.5, 0.0, 0.5056], ["N", 0.6667, 0.3333, 0.5056], ["N", 0.8333, 0.6667, 0.5056], ["N", 0.8333, 0.1667, 0.5056], ["Ga", 0.0, 0.5, 0.4658], ["Ga", 0.1667, 0.8333, 0.4658], ["Ga", 0.0, 0.0, 0.4658], ["Ga", 0.1667, 0.3333, 0.4658], ["Ga", 0.3333, 0.6667, 0.4658], ["Ga", 0.3333, 0.1667, 0.4658], ["Ga", 0.5, 0.5, 0.4658], ["Ga", 0.6667, 0.8333, 0.4658], ["Ga", 0.5, 0.0, 0.4658], ["Ga", 0.6667, 0.3333, 0.4658], ["Ga", 0.8333, 0.6667, 0.4658], ["Ga", 0.8333, 0.1667, 0.4658], ["N", 0.1667, 0.6667, 0.4527], ["N", 0.3333, 1.0, 0.4527], ["N", 0.1667, 0.1667, 0.4527], ["N", 0.3333, 0.5, 0.4527], ["N", 0.5, 0.8333, 0.4527], ["N", 0.5, 0.3333, 0.4527], ["N", 0.6667, 0.6667, 0.4527], ["N", 0.8333, 1.0, 0.4527], ["N", 0.6667, 0.1667, 0.4527], ["N", 0.8333, 0.5, 0.4527], ["N", 0.0, 0.8333, 0.4527], ["N", 1.0, 0.3333, 0.4527], ["Ga", 0.1667, 0.6667, 0.4129], ["Ga", 0.3333, 1.0, 0.4129], ["Ga", 0.1667, 0.1667, 0.4129], ["Ga", 0.3333, 0.5, 0.4129], ["Ga", 0.5, 0.8333, 0.4129], ["Ga", 0.5, 0.3333, 0.4129], ["Ga", 0.6667, 0.6667, 0.4129], ["Ga", 0.8333, 1.0, 0.4129], ["Ga", 0.6667, 0.1667, 0.4129], ["Ga", 0.8333, 0.5, 0.4129], ["Ga", 0.0, 0.8333, 0.4129], ["Ga", 1.0, 0.3333, 0.4129], ["N", 0.0, 0.5, 0.3998], ["N", 0.1667, 0.8333, 0.3998], ["N", 0.0, 0.0, 0.3998], ["N", 0.1667, 0.3333, 0.3998], ["N", 0.3333, 0.6667, 0.3998], ["N", 0.3333, 0.1667, 0.3998], ["N", 0.5, 0.5, 0.3998], ["N", 0.6667, 0.8333, 0.3998], ["N", 0.5, 0.0, 0.3998], ["N", 0.6667, 0.3333, 0.3998], ["N", 0.8333, 0.6667, 0.3998], ["N", 0.8333, 0.1667, 0.3998], ["Ga", 0.0, 0.5, 0.3599], ["Ga", 0.1667, 0.8333, 0.3599], ["Ga", 0.0, 0.0, 0.3599], ["Ga", 0.1667, 0.3333, 0.3599], ["Ga", 0.3333, 0.6667, 0.3599], ["Ga", 0.3333, 0.1667, 0.3599], ["Ga", 0.5, 0.5, 0.3599], ["Ga", 0.6667, 0.8333, 0.3599], ["Ga", 0.5, 0.0, 0.3599], ["Ga", 0.6667, 0.3333, 0.3599], ["Ga", 0.8333, 0.6667, 0.3599], ["Ga", 0.8333, 0.1667, 0.3599], ["N", 0.1667, 0.6667, 0.3469], ["N", 0.3333, 1.0, 0.3469], ["N", 0.1667, 0.1667, 0.3469], ["N", 0.3333, 0.5, 0.3469], ["N", 0.5, 0.8333, 0.3469], ["N", 0.5, 0.3333, 0.3469], ["N", 0.6667, 0.6667, 0.3469], ["N", 0.8333, 1.0, 0.3469], ["N", 0.6667, 0.1667, 0.3469], ["N", 0.8333, 0.5, 0.3469], ["N", 0.0, 0.8333, 0.3469], ["N", 1.0, 0.3333, 0.3469], ["H", 0.3333, 1.0, 0.3261], ["H", 0.1667, 0.1667, 0.3261], ["H", 0.3333, 0.5, 0.3261], ["H", 0.5, 0.8333, 0.3261], ["H", 0.6667, 0.6667, 0.3261], ["H", 0.6667, 0.1667, 0.3261], ["H", 0.8333, 0.5, 0.3261], ["H", 0.0, 0.8333, 0.3261], ["H", 1.0, 0.3333, 0.3261], ["Ga", 0.0043, 0.4969, 0.0003], ["Ga", 0.1664, 0.8293, 0.0034], ["Ga", 0.0014, 0.9995, 0.0003], ["Ga", 0.1795, 0.3333, 0.9981], ["Ga", 0.3315, 0.6614, 0.9989], ["Ga", 0.3345, 0.1673, 0.9994], ["Ga", 0.5015, 0.511, 0.999], ["Ga", 0.6699, 0.8357, 0.9978], ["Ga", 0.5001, 0.9987, 0.0078], ["Ga", 0.6646, 0.3344, 0.9989], ["Ga", 0.8357, 0.6675, 0.0002], ["Ga", 0.8329, 0.1668, 0.9973], ["N", 0.1683, 0.6637, 0.0137], ["N", 0.3344, 0.0009, 0.0144], ["N", 0.1688, 0.163, 0.0135], ["N", 0.3344, 0.5016, 0.014], ["N", 0.501, 0.8311, 0.0127], ["N", 0.4995, 0.3375, 0.0116], ["N", 0.6724, 0.6729, 0.013], ["N", 0.8342, 0.0012, 0.012], ["N", 0.6669, 0.1689, 0.0129], ["N", 0.8348, 0.4978, 0.0128], ["N", 0.0004, 0.8325, 0.014], ["N", 0.0047, 0.3297, 0.0117], ["Ga", 0.167, 0.6652, 0.0531], ["Ga", 0.3321, 0.001, 0.0541], ["Ga", 0.1668, 0.1667, 0.0526], ["Ga", 0.3329, 0.4994, 0.0528], ["Ga", 0.5001, 0.8303, 0.0532], ["Ga", 0.4998, 0.3345, 0.0519], ["Ga", 0.6674, 0.6676, 0.0524], ["Ga", 0.8333, 0.0001, 0.0519], ["Ga", 0.6694, 0.1696, 0.0532], ["Ga", 0.8338, 0.5001, 0.0525], ["Ga", 0.9988, 0.8332, 0.0532], ["Ga", 0.0015, 0.3325, 0.0517], ["N", 0.0, 0.5, 0.0659], ["N", 0.1667, 0.8333, 0.0659], ["N", 0.0, 0.0, 0.0659], ["N", 0.1667, 0.3333, 0.0659], ["N", 0.3333, 0.6667, 0.0659], ["N", 0.3333, 0.1667, 0.0659], ["N", 0.5, 0.5, 0.0659], ["N", 0.6667, 0.8333, 0.0659], ["N", 0.5, 0.0, 0.0659], ["N", 0.6667, 0.3333, 0.0659], ["N", 0.8333, 0.6667, 0.0659], ["N", 0.8333, 0.1667, 0.0659], ["Ga", 0.0, 0.5, 0.1058], ["Ga", 0.1667, 0.8333, 0.1058], ["Ga", 0.0, 0.0, 0.1058], ["Ga", 0.1667, 0.3333, 0.1058], ["Ga", 0.3333, 0.6667, 0.1058], ["Ga", 0.3333, 0.1667, 0.1058], ["Ga", 0.5, 0.5, 0.1058], ["Ga", 0.6667, 0.8333, 0.1058], ["Ga", 0.5, 0.0, 0.1058], ["Ga", 0.6667, 0.3333, 0.1058], ["Ga", 0.8333, 0.6667, 0.1058], ["Ga", 0.8333, 0.1667, 0.1058], ["N", 0.1667, 0.6667, 0.1189], ["N", 0.3333, 1.0, 0.1189], ["N", 0.1667, 0.1667, 0.1189], ["N", 0.3333, 0.5, 0.1189], ["N", 0.5, 0.8333, 0.1189], ["N", 0.5, 0.3333, 0.1189], ["N", 0.6667, 0.6667, 0.1189], ["N", 0.8333, 1.0, 0.1189], ["N", 0.6667, 0.1667, 0.1189], ["N", 0.8333, 0.5, 0.1189], ["N", 0.0, 0.8333, 0.1189], ["N", 1.0, 0.3333, 0.1189], ["Ga", 0.1667, 0.6667, 0.1587], ["Ga", 0.3333, 1.0, 0.1587], ["Ga", 0.1667, 0.1667, 0.1587], ["Ga", 0.3333, 0.5, 0.1587], ["Ga", 0.5, 0.8333, 0.1587], ["Ga", 0.5, 0.3333, 0.1587], ["Ga", 0.6667, 0.6667, 0.1587], ["Ga", 0.8333, 1.0, 0.1587], ["Ga", 0.6667, 0.1667, 0.1587], ["Ga", 0.8333, 0.5, 0.1587], ["Ga", 0.0, 0.8333, 0.1587], ["Ga", 1.0, 0.3333, 0.1587], ["N", 0.0, 0.5, 0.1718], ["N", 0.1667, 0.8333, 0.1718], ["N", 0.0, 0.0, 0.1718], ["N", 0.1667, 0.3333, 0.1718], ["N", 0.3333, 0.6667, 0.1718], ["N", 0.3333, 0.1667, 0.1718], ["N", 0.5, 0.5, 0.1718], ["N", 0.6667, 0.8333, 0.1718], ["N", 0.5, 0.0, 0.1718], ["N", 0.6667, 0.3333, 0.1718], ["N", 0.8333, 0.6667, 0.1718], ["N", 0.8333, 0.1667, 0.1718], ["Ga", 0.0, 0.5, 0.2116], ["Ga", 0.1667, 0.8333, 0.2116], ["Ga", 0.0, 0.0, 0.2116], ["Ga", 0.1667, 0.3333, 0.2116], ["Ga", 0.3333, 0.6667, 0.2116], ["Ga", 0.3333, 0.1667, 0.2116], ["Ga", 0.5, 0.5, 0.2116], ["Ga", 0.6667, 0.8333, 0.2116], ["Ga", 0.5, 0.0, 0.2116], ["Ga", 0.6667, 0.3333, 0.2116], ["Ga", 0.8333, 0.6667, 0.2116], ["Ga", 0.8333, 0.1667, 0.2116], ["N", 0.1667, 0.6667, 0.2247], ["N", 0.3333, 1.0, 0.2247], ["N", 0.1667, 0.1667, 0.2247], ["N", 0.3333, 0.5, 0.2247], ["N", 0.5, 0.8333, 0.2247], ["N", 0.5, 0.3333, 0.2247], ["N", 0.6667, 0.6667, 0.2247], ["N", 0.8333, 1.0, 0.2247], ["N", 0.6667, 0.1667, 0.2247], ["N", 0.8333, 0.5, 0.2247], ["N", 0.0, 0.8333, 0.2247], ["N", 1.0, 0.3333, 0.2247], ["H", 0.3333, 1.0, 0.2455], ["H", 0.1667, 0.1667, 0.2455], ["H", 0.3333, 0.5, 0.2455], ["H", 0.5, 0.8333, 0.2455], ["H", 0.6667, 0.6667, 0.2455], ["H", 0.6667, 0.1667, 0.2455], ["H", 0.8333, 0.5, 0.2455], ["H", 0.0, 0.8333, 0.2455], ["H", 1.0, 0.3333, 0.2455], ["Sr", 0.8327, 0.8087, 0.926], ["Ti", 0.6723, 0.0369, 0.6971], ["O", 0.5117, 0.559, 0.9637], ["Ti", 0.1321, 0.9749, 0.6206], ["O", 0.2987, 0.4828, 0.6603], ["O", 0.3381, 0.1347, 0.9619], ["O", 0.9294, 0.3952, 0.7582], ["O", 0.4229, 0.6343, 0.8518], ["Ti", 0.2088, 0.5483, 0.6317], ["Ti", 0.7975, 0.2114, 0.7596], ["O", 0.6461, 0.7262, 0.6548], ["O", 0.6948, 0.8912, 0.7056], ["O", 0.7515, 0.1914, 0.7216], ["O", 0.5214, 0.5284, 0.6078], ["O", 0.0058, 0.3271, 0.888], ["O", 0.6101, 0.3028, 0.6099], ["Sr", 0.8328, 0.5324, 0.7873], ["O", 0.3466, 0.6745, 0.6088], ["O", 0.1486, 0.1054, 0.7872], ["O", 0.7763, 0.4954, 0.6736], ["Sr", 0.4866, 0.8725, 0.8682], ["O", 0.5617, 0.239, 0.903], ["O", 0.3557, 0.781, 0.7912], ["Ti", 0.17, 0.9822, 0.95], ["Ti", 0.4534, 0.2132, 0.8739], ["O", 0.8862, 0.1165, 0.7654], ["O", 0.9506, 0.0542, 0.9053], ["O", 0.718, 0.6379, 0.8255], ["O", 0.6581, 0.8479, 0.96], ["O", 0.5972, 0.3005, 0.8467], ["Sr", 0.1023, 0.9941, 0.8739], ["O", 0.1051, 0.21, 0.6887], ["Sr", 0.7171, 0.852, 0.7526], ["O", 0.9947, 0.0008, 0.6069], ["Ti", 0.3, 0.2812, 0.7923], ["Sr", 0.2984, 0.9942, 0.6843], ["O", 0.6528, 0.8609, 0.7994], ["O", 0.5711, 0.6501, 0.9144], ["O", 0.471, 0.2554, 0.679], ["O", 0.4133, 0.1469, 0.7945], ["O", 0.1739, 0.4879, 0.7148], ["Sr", 0.1003, 0.148, 0.7387], ["O", 0.9423, 0.8888, 0.7346], ["O", 0.7016, 0.2689, 0.7892], ["O", 0.453, 0.8257, 0.9186], ["O", 0.4871, 0.9427, 0.6879], ["Ti", 0.5635, 0.1958, 0.8152], ["O", 0.3592, 0.3046, 0.8842], ["Sr", 0.9216, 0.0081, 0.809], ["O", 0.6763, 0.6074, 0.7642], ["Ti", 0.5316, 0.9208, 0.7933], ["O", 0.0151, 0.9855, 0.9627], ["O", 0.1769, 0.3524, 0.6123], ["O", 0.8754, 0.523, 0.9152], ["Ti", 0.0687, 0.8284, 0.7349], ["Ti", 0.8806, 0.6988, 0.8433], ["O", 0.8298, 0.6783, 0.6112], ["O", 0.3435, 0.0351, 0.864], ["Sr", 0.1894, 0.7027, 0.9306], ["Ti", 0.8417, 0.4983, 0.9498], ["Sr", 0.4451, 0.359, 0.9361], ["O", 0.0018, 0.5004, 0.9623], ["O", 0.6527, 0.3895, 0.7271], ["Ti", 0.5311, 0.5138, 0.7426], ["Ti", 0.613, 0.4148, 0.6933], ["O", 0.8108, 0.1668, 0.961], ["O", 0.093, 0.9361, 0.6557], ["O", 0.0602, 0.7256, 0.7646], ["O", 0.7917, 0.1439, 0.6092], ["O", 0.3979, 0.3384, 0.7568], ["O", 0.6711, 0.8331, 0.6049], ["O", 0.5937, 0.022, 0.7619], ["O", 0.4589, 0.6286, 0.7455], ["Sr", 0.9248, 0.4643, 0.7112], ["O", 0.1792, 0.8396, 0.9663], ["Sr", 0.576, 0.564, 0.8704], ["Ti", 0.1485, 0.388, 0.6842], ["O", 0.2193, 0.3228, 0.9628], ["Sr", 0.9689, 0.1543, 0.6401], ["Sr", 0.222, 0.3882, 0.8525], ["O", 0.5459, 0.0268, 0.8241], ["Sr", 0.2088, 0.9106, 0.8006], ["O", 0.8463, 0.6573, 0.9627], ["Sr", 0.0233, 0.2611, 0.9376], ["Sr", 0.3909, 0.3401, 0.6377], ["Sr", 0.7786, 0.3144, 0.6391], ["Sr", 0.498, 0.6093, 0.8066], ["O", 0.0027, 0.1353, 0.8494], ["O", 0.2314, 0.4003, 0.7908], ["O", 0.3858, 0.3492, 0.8242], ["Sr", 0.6188, 0.0819, 0.9298], ["O", 0.2285, 0.6805, 0.655], ["Ti", 0.9075, 0.1414, 0.8795], ["O", 0.9198, 0.5595, 0.8377], ["O", 0.237, 0.9933, 0.7313], ["O", 0.0181, 0.8674, 0.8293], ["Ti", 0.5036, 0.7112, 0.9418], ["Sr", 0.5615, 0.9128, 0.635], ["Sr", 0.2008, 0.5633, 0.7636], ["O", 0.6694, 0.3478, 0.961], ["O", 0.5694, 0.5521, 0.7036], ["Sr", 0.0079, 0.6682, 0.6468], ["O", 0.1474, 0.8305, 0.6075], ["O", 0.1423, 0.9145, 0.9169], ["Sr", 0.4819, 0.1642, 0.7469], ["O", 0.7453, 0.0942, 0.664], ["O", 0.0288, 0.7301, 0.7033], ["O", 0.2947, 0.1316, 0.61], ["O", 0.3334, 0.6641, 0.9619], ["O", 0.0105, 0.3896, 0.6644], ["Sr", 0.8153, 0.3813, 0.875], ["Ti", 0.6713, 0.6864, 0.6212], ["Sr", 0.4372, 0.6828, 0.6949], ["O", 0.723, 0.091, 0.8806], ["O", 0.0325, 0.5126, 0.6126], ["O", 0.8486, 0.7354, 0.8776], ["Sr", 0.8259, 0.7774, 0.6899]]}, "definitions": "The barrier for holes is the channel's valence edge less the insulator's, and that for electrons is the insulator's conduction edge less the channel's. By our own rule, the glass's valence edge passes over one filled level for every 20 anions, which in oxides usually puts it 0.2 to 0.7 eV under the highest, and with nitrogen can put it further. Its conduction edge passes over up to as many empty levels that are spread over fewer than ten atoms.", "run_times": ["r²SCAN and HSE06 on the channel's crystal (4 atoms): 11 s on 16 vCPUs (Intel Xeon).", "melt, quench and vibrations of the glass with PET-MAD, 6 runs (103 atoms): 1,849 to 2,406 s each on 4 vCPUs (AMD EPYC).", "r²SCAN relaxation of the glass in the DFT code, 6 runs (103 atoms): 170 to 1,278 s each on 16 vCPUs (AMD EPYC, Intel Xeon).", "levels of the glass in the DFT code, once with HSE06 and twice with dielectric-dependent PBE0, 6 runs (103 atoms): 339 to 687 s each on 16 vCPUs (AMD EPYC, Intel Xeon).", "melt and quench of the insulator on the channel with PET-MAD, 10 runs (285 atoms): 785 to 4,150 s each on 16 vCPUs (AMD EPYC, Intel Xeon).", "r²SCAN relaxation of the stack in the DFT code, 10 runs (375 atoms): 524 to 1,068 s each on 16 vCPUs (AMD EPYC, Intel Xeon)."]}